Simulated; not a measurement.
{"formula": "Na5Li3Ti2S8", "space_group": "C2/c", "property": "orbital make-up of the electronic states", "method": {"name": "r²SCAN, with Löwdin's projections of the states", "program": "our DFT code", "known_error": "In our tests on 61 crystals, our DFT code and VASP agreed within 0.05 eV on a centre and 1 point on a share nine times in ten, but another choice of orbitals often changes a share by 10 to 60% of itself, and typically moves a centre by 0.1 eV, or by 0.3 for an early metal's d and 0.7 for a metal's p."}, "notes": ["Our DFT code projects the states on free atoms' orbitals, made orthogonal by Löwdin's method, and our own script averages over energy, so counts and shares are approximate.", "A shell's centre is the mean energy of the middle 80% of its filled states, over all its element's atoms, and its marks are the means around their 10% and 90% points. Its count includes its share of the bonds, so a formally empty shell has one too.", "Energies are from the valence-band top, and states are counted down to −17 eV. A shell may have gaps between its marks, so its centre is a mean and needn't be a level. Weight in a distant band can pull a mark far out, and the centre too.", "The shares of the highest filled and the lowest empty state are means over any states that are degenerate with them. Those within 0.3 eV can differ, since a flatter band nearby can outweigh that state.", "The rest of the states lies in shells that aren't named, such as most elements' outer s, or in no orbital, as between the atoms. Most metals' empty p shells aren't projected on, so their neighbours' counts and shares take in part of that weight.", "The remaining notes are on the crystal's structure and ground state.", "The gap in r²SCAN is typically 20 to 30% too narrow, by our tests."], "values": {"filled_shells": {"Ti 3d": {"electrons_per_atom": 2.7, "centre_eV": null, "lower_mark_eV": null, "upper_mark_eV": -1.0}, "S 3p": {"electrons_per_atom": 5.0, "centre_eV": -1.46, "lower_mark_eV": -2.5, "upper_mark_eV": -0.3}}, "shares_within_0.3_eV_of_the_valence_band_top_percent": {"S 3p": 97, "Ti 3d": 1, "the rest": 2}, "shares_within_0.3_eV_of_the_conduction_band_bottom_percent": {"Ti 3d": 76, "S 3p": 14, "the rest": 9}, "shares_of_the_highest_filled_state_percent": {"S 3p": 96, "Ti 3d": 2, "the rest": 2}, "shares_of_the_lowest_empty_state_percent": {"Ti 3d": 81, "S 3p": 8, "the rest": 11}}, "structure": {"cell": {"a": 17.586, "b": 9.64, "c": 12.101, "beta": 133.39}, "sites": [["Na", "4e", 0, 0.5082, 0.25], ["Na", "8f", 0.0998, 0.0139, 0.7345], ["Na", "8f", 0.1476, 0.2541, 0.5169], ["Li", "4c", 0.25, 0.25, 0], ["Li", "8f", 0.193, 0.4986, 0.7589], ["Ti", "8f", 0.0838, 0.2649, 0.0326], ["S", "8f", 0.0859, 0.2965, 0.6766], ["S", "8f", 0.1147, 0.2802, 0.2487], ["S", "8f", 0.1287, 0.0537, 0.0075], ["S", "8f", 0.1789, 0.4374, 0.0502]], "relaxed_in": "r²SCAN", "starting_structure": "a calculated one from the Materials Project"}, "ground_state": {"method": "r²SCAN", "program": "our DFT code", "energy_above_hull_meV_per_atom": 0, "magnetic_order": "none"}, "notes_on_the_results": {"notes": ["Part of Ti 3d lies far down, among the s bands, which pull its lower mark down to −5.7 eV, and can pull its centre too, which comes out at −1.79 eV, so neither is given as a value."]}, "run_times": {"this_property": ["Our DFT code, r²SCAN single point with density of states (36 atoms, 4×4×4 k-mesh, 8×8×8 k-mesh for the density of states): 2.7 min on 16 vCPUs (AMD EPYC)."]}}